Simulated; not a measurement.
{"material": "amorphous SiO₂/largely crystalline HfO₂ with an oxide layer of 75% Sr and 25% Nd", "family": "dipole layers between amorphous silica and largely crystalline hafnia", "design": {"dopant": "Nd", "codopant": "Sr", "share": 75}, "added_cations_1e14_per_cm2": {"Nd": 1.81, "Sr": 5.44}, "method": "Learned potentials made this structure. NEP89 quenched the two films, and PET-MAD relaxed them, and then, with every mass set to 25 u, melted the middle of the stack at 5000 K, held it at 3200 K for 4.5 ps, cooled it to 1400 K in 9 ps and then to 100 K, and relaxed it. r²SCAN in our DFT code at 500 eV (PAW, Γ point, dipole correction) then relaxed it for up to 12 steps, towards 0.12 eV/Å. Atoms tagged 0 stayed where the potentials put them, and those tagged 2 moved as one body. The undoped stacks' and crystalline oxides' values were calculated beforehand in our DFT code, with the same PAW files. A threshold shift is the vacuum step of a blank, which is the same stack with a layer of HfO₂, less this stack's. The learned potential is poor for open 4f shells, so it melted La in place of Nd, and only the DFT relaxation tells the two apart. There Nd is trivalent, with its 4f electrons held in the core, so their levels are left out of the gap.", "check_against_measurements": "This method missed its check: for six elements, differences between mean shifts were 0.32 V off, where 0.25 was allowed and predicting no change gives 0.44. That supports a large change's direction, and not its size. The other quantities are unchecked. No measured shift was compared for Nd. Measured with Sr alone, in other stacks: the most negative of five caps of unknown dose (Kirsch et al., Applied Physics Letters, 2008), whose shifts were 0.25 to 0.6 V in size (Sivasubramani et al., VLSI Symposium 2007).", "limits": "There is no silicon channel, gate metal or fixed charge, and the layer was put at the interface by hand. The potentials have no explicit long-range electrostatics. PET-MAD's energies favour large dipoles more than r²SCAN's do, so it probably exaggerates differences between layers. The slab's free faces can set its gap. The melt's height is fixed by an assumed volume for each oxide, which the added thickness mostly repeats.", "note": "This is one small glass. Its step scatters from glass to glass by 0.6 to 1.2 V, depending on the layer, so only the mean of many is a prediction. A state's shares are as our DFT code divides it among the atoms, and another division would give other shares.", "caution": "Some of these results are doubtful; see the notes after them.", "zero_of_the_shifts": "The blank only adds HfO₂ to HfO₂, which should shift nothing, yet its vacuum step lies 0.26 ± 0.05 V from that of the stack with no layer, for an unknown cause. So the zero of these shifts is unsure by about that much, and those from the blank were mostly more negative than the measured ones.", "threshold_shift_of_all_cells_V": {"mean": -0.955, "standard_error": 0.083, "cells": 128, "mean_from_the_stack_with_no_layer": -0.69}, "r2SCAN": {"vacuum_step_hafnia_less_silica_eV": -1.142, "slab_gap_eV": 3.579, "highest_filled_state_shares": {"Si": 0.0, "O": 0.94, "Hf": 0.06, "Sr": 0.0, "Nd": 0.0}, "lowest_empty_state_shares": {"Si": 0.0, "O": 0.5, "Hf": 0.49, "Sr": 0.0, "Nd": 0.01}, "threshold_shift_V": -0.018, "largest_force_left_eV_per_angstrom": 0.094, "dopants": {"Nd": {"effective_coordination_number": 4.83, "oxygen_bond_angstrom": 2.355, "share_of_its_oxygens_on_Si": 0.3, "share_of_its_oxygens_on_Hf": 0.7}, "Sr": {"effective_coordination_number": 5.44, "oxygen_bond_angstrom": 2.512, "share_of_its_oxygens_on_Si": 0.72, "share_of_its_oxygens_on_Hf": 0.52}}, "Si_O_Si_bridges": 39, "oxygens_on_one_Si": 18, "O_O_bonds": 0}, "structure_from_the_learned_potentials": {"cell_angstrom": [10.5, 10.5, 30.0], "elements": "Si Si O O Si O Si O Si Si O O O O O O Si O O Si O O Si O O O O O Si O O O O Si O O Si Si O O Si O Si Si O O Si Si O O O O O O Si O O O O O O O Si O O Si O Si Si O O Si O O O O O O Hf O Hf O O O Hf O O O O O O O Hf O O Hf O O O Hf O Hf Hf Hf Hf O Hf O Hf Hf O Hf O O O O O Hf O O Hf Hf O O Hf Hf O O O O O O O O O Hf Hf O O O Hf O Hf Hf Sr O O O Nd Sr Nd Sr Sr O O Sr Sr O O O O", "tags": "01010000111000011101111001001111111001100001110001010110001110011110111022211112211121111122122211112122122121122121211221212111121112221121111211111111111111111", "positions_angstrom": [[4.026, 0.804, 6.354], [8.707, 4.665, 10.563], [7.85, 9.579, 5.507], [5.654, 7.246, 12.462], [6.425, 9.243, 6.265], [7.815, 1.216, 8.721], [9.622, 6.257, 6.183], [5.628, 2.714, 9.001], [4.992, 7.881, 11.167], [2.752, 2.47, 10.855], [1.69, 5.552, 12.112], [0.784, 2.546, 5.662], [5.471, 4.987, 5.714], [0.204, 5.222, 5.482], [9.85, 6.064, 7.801], [5.854, 7.637, 9.796], [6.917, 2.096, 9.729], [2.086, 9.863, 9.726], [6.724, 6.075, 7.775], [6.547, 6.273, 9.355], [10.102, 4.398, 9.752], [3.515, 3.804, 10.361], [1.78, 5.561, 13.756], [9.876, 7.841, 5.836], [8.093, 5.905, 5.673], [1.827, 9.994, 12.56], [2.8, 4.302, 5.602], [1.184, 4.244, 7.675], [6.873, 4.631, 15.698], [6.418, 1.187, 10.948], [1.571, 6.119, 9.494], [1.931, 1.95, 9.536], [5.209, 0.763, 13.261], [4.685, 4.002, 9.286], [5.614, 5.11, 9.956], [3.598, 0.368, 7.887], [8.024, 10.09, 8.631], [1.974, 6.686, 10.969], [7.906, 3.945, 14.698], [4.524, 2.376, 6.197], [1.084, 0.961, 5.966], [5.212, 10.276, 5.881], [9.383, 9.387, 6.077], [8.889, 9.86, 11.584], [9.029, 4.639, 12.101], [3.84, 1.325, 11.148], [1.238, 4.073, 6.063], [2.177, 0.593, 8.676], [4.113, 4.438, 7.854], [6.295, 6.1, 15.204], [6.049, 7.687, 5.866], [3.492, 7.226, 10.986], [2.629, 0.649, 5.485], [8.085, 9.574, 10.166], [5.133, 0.521, 11.695], [6.734, 9.429, 7.867], [9.28, 9.691, 7.682], [1.032, 0.646, 7.553], [7.883, 3.284, 10.24], [1.834, 2.645, 12.131], [1.001, 7.964, 11.204], [10.432, 10.447, 5.384], [4.257, 4.004, 6.297], [4.888, 9.491, 11.27], [7.976, 6.038, 10.103], [1.289, 9.571, 11.114], [8.572, 0.591, 12.603], [0.467, 5.274, 8.695], [5.133, 9.626, 16.455], [9.032, 8.521, 12.449], [10.354, 10.356, 10.928], [6.55, 6.152, 6.18], [5.505, 9.74, 23.804], [7.971, 8.321, 22.461], [2.955, 9.863, 23.917], [4.066, 2.723, 20.419], [3.313, 1.014, 18.315], [0.242, 1.244, 21.933], [2.577, 4.67, 16.315], [10.478, 9.891, 23.96], [9.807, 1.317, 23.607], [3.251, 5.127, 14.362], [0.182, 8.133, 21.856], [5.744, 3.556, 16.106], [9.574, 4.654, 23.474], [3.594, 9.148, 16.668], [1.352, 0.005, 15.353], [7.068, 6.587, 20.434], [5.359, 4.985, 21.786], [0.28, 4.812, 21.801], [3.066, 6.521, 23.845], [7.995, 4.469, 22.29], [7.763, 2.172, 18.709], [0.57, 2.98, 23.754], [8.44, 6.346, 23.935], [6.726, 9.925, 22.234], [0.518, 1.192, 17.82], [8.891, 0.813, 19.665], [4.656, 6.549, 19.212], [2.961, 7.567, 18.499], [5.535, 1.264, 21.998], [5.872, 8.174, 19.612], [4.21, 8.203, 23.355], [1.9, 2.976, 22.228], [1.924, 10.42, 17.19], [2.723, 8.23, 21.941], [1.611, 9.926, 22.311], [3.136, 6.509, 16.859], [4.262, 1.017, 23.608], [4.562, 0.798, 19.96], [1.154, 10.093, 20.248], [9.632, 7.996, 23.512], [0.38, 6.406, 23.816], [5.463, 8.181, 21.711], [2.8, 4.768, 22.0], [6.6, 4.001, 19.292], [5.788, 1.707, 24.616], [4.741, 4.467, 19.843], [1.63, 7.144, 14.13], [8.657, 2.926, 24.316], [6.936, 6.295, 22.418], [7.99, 5.509, 18.991], [8.046, 0.836, 22.886], [7.862, 7.557, 18.344], [4.329, 4.904, 23.509], [4.476, 2.351, 17.147], [9.241, 3.708, 19.012], [5.933, 8.81, 15.285], [1.846, 6.438, 19.89], [3.486, 2.981, 23.678], [6.393, 10.073, 20.266], [0.995, 4.663, 17.585], [1.222, 8.66, 17.941], [5.558, 6.733, 23.792], [2.74, 1.112, 22.087], [1.693, 6.43, 22.247], [0.299, 1.319, 19.749], [4.013, 9.144, 19.476], [6.018, 4.259, 24.296], [5.816, 1.583, 18.661], [7.235, 7.571, 16.372], [9.726, 6.23, 19.637], [0.609, 4.783, 19.511], [6.847, 2.774, 23.376], [7.848, 6.498, 13.089], [6.033, 9.004, 17.673], [0.886, 4.643, 14.763], [3.811, 4.097, 18.032], [9.963, 8.485, 19.467], [2.893, 1.291, 13.873], [0.204, 8.855, 14.152], [7.075, 1.452, 14.547], [10.053, 2.355, 11.721], [5.163, 0.695, 16.099], [8.791, 7.912, 15.367], [9.883, 3.413, 16.216], [4.166, 7.358, 14.42], [1.323, 3.001, 20.203], [8.105, 1.917, 16.891], [2.896, 2.64, 15.983], [7.749, 5.305, 16.978]]}, "structure_after_r2SCAN": {"cell_angstrom": [10.5, 10.5, 30.0], "elements": "Si Si O O Si O Si O Si Si O O O O O O Si O O Si O O Si O O O O O Si O O O O Si O O Si Si O O Si O Si Si O O Si Si O O O O O O Si O O O O O O O Si O O Si O Si Si O O Si O O O O O O Hf O Hf O O O Hf O O O O O O O Hf O O Hf O O O Hf O Hf Hf Hf Hf O Hf O Hf Hf O Hf O O O O O Hf O O Hf Hf O O Hf Hf O O O O O O O O O Hf Hf O O O Hf O Hf Hf Sr O O O Nd Sr Nd Sr Sr O O Sr Sr O O O O", "tags": "01010000111000011101111001001111111001100001110001010110001110011110111022211112211121111122122211112122122121122121211221212111121112221121111211111111111111111", "positions_angstrom": [[4.026, 0.804, 6.354], [8.687, 4.693, 10.552], [7.85, 9.579, 5.507], [5.694, 7.274, 12.415], [6.425, 9.243, 6.265], [7.815, 1.216, 8.721], [9.622, 6.257, 6.183], [5.628, 2.714, 9.001], [5.003, 7.908, 11.135], [2.781, 2.466, 10.884], [1.81, 5.53, 12.13], [0.784, 2.546, 5.662], [5.471, 4.987, 5.714], [0.204, 5.222, 5.482], [9.85, 6.064, 7.801], [5.851, 7.665, 9.757], [6.924, 2.107, 9.727], [2.123, 9.834, 9.7], [6.724, 6.075, 7.775], [6.536, 6.291, 9.345], [10.092, 4.413, 9.754], [3.53, 3.794, 10.363], [2.026, 5.468, 13.769], [9.876, 7.841, 5.836], [8.093, 5.905, 5.673], [1.832, 9.985, 12.526], [2.8, 4.302, 5.602], [1.184, 4.244, 7.675], [7.22, 4.495, 15.663], [6.436, 1.206, 10.952], [1.578, 6.1, 9.506], [1.954, 1.928, 9.574], [5.294, 0.711, 13.29], [4.692, 4.004, 9.283], [5.606, 5.129, 9.95], [3.598, 0.368, 7.887], [8.024, 10.09, 8.631], [2.019, 6.667, 10.973], [8.299, 3.734, 14.775], [4.524, 2.376, 6.197], [1.084, 0.961, 5.966], [5.212, 10.276, 5.881], [9.383, 9.387, 6.077], [8.972, 9.927, 11.556], [9.013, 4.697, 12.087], [3.872, 1.344, 11.231], [1.238, 4.073, 6.063], [2.177, 0.593, 8.676], [4.113, 4.438, 7.854], [6.676, 5.957, 15.109], [6.049, 7.687, 5.866], [3.517, 7.247, 10.933], [2.629, 0.649, 5.485], [8.119, 9.576, 10.174], [5.182, 0.521, 11.718], [6.734, 9.429, 7.867], [9.28, 9.691, 7.682], [1.032, 0.646, 7.553], [7.876, 3.311, 10.224], [1.864, 2.655, 12.159], [1.031, 7.938, 11.223], [10.432, 10.447, 5.384], [4.257, 4.004, 6.297], [4.899, 9.514, 11.239], [7.969, 6.074, 10.094], [1.309, 9.553, 11.076], [8.637, 0.702, 12.495], [0.467, 5.274, 8.695], [5.528, 9.466, 16.415], [9.182, 8.647, 12.497], [10.41, 10.378, 10.838], [6.55, 6.152, 6.18], [5.848, 9.556, 23.81], [8.313, 8.137, 22.467], [3.298, 9.68, 23.923], [4.385, 2.554, 20.44], [3.675, 0.834, 18.283], [0.592, 1.055, 21.947], [2.924, 4.522, 16.302], [10.821, 9.707, 23.966], [10.149, 1.133, 23.613], [3.517, 5.014, 14.317], [0.513, 7.934, 21.852], [6.048, 3.444, 16.046], [9.916, 4.47, 23.48], [3.961, 9.047, 16.533], [1.574, -0.187, 15.367], [7.43, 6.439, 20.437], [5.714, 4.796, 21.792], [0.625, 4.62, 21.811], [3.409, 6.337, 23.851], [8.337, 4.285, 22.296], [8.109, 2.023, 18.725], [0.913, 2.796, 23.76], [8.782, 6.162, 23.941], [7.069, 9.741, 22.24], [0.889, 0.988, 17.838], [9.231, 0.669, 19.692], [5.001, 6.353, 19.262], [3.303, 7.336, 18.559], [5.877, 1.081, 22.004], [6.212, 8.005, 19.617], [4.552, 8.019, 23.361], [2.242, 2.792, 22.234], [2.271, 10.202, 17.171], [3.065, 8.046, 21.947], [1.954, 9.743, 22.317], [3.524, 6.349, 16.871], [4.604, 0.833, 23.614], [4.899, 0.648, 19.942], [1.492, 9.89, 20.266], [9.974, 7.812, 23.518], [0.722, 6.222, 23.822], [5.794, 8.012, 21.715], [3.143, 4.584, 22.006], [6.973, 3.864, 19.316], [6.13, 1.523, 24.622], [5.102, 4.28, 19.84], [1.91, 7.046, 14.181], [9.0, 2.742, 24.322], [7.278, 6.111, 22.424], [8.348, 5.376, 18.988], [8.388, 0.652, 22.892], [8.307, 7.436, 18.346], [4.672, 4.72, 23.515], [4.824, 2.187, 17.116], [9.586, 3.568, 18.954], [6.333, 8.654, 15.248], [2.195, 6.229, 19.906], [3.829, 2.797, 23.684], [6.718, 9.894, 20.265], [1.369, 4.489, 17.584], [1.596, 8.455, 17.961], [5.901, 6.549, 23.798], [3.082, 0.928, 22.092], [2.036, 6.247, 22.253], [0.646, 1.11, 19.763], [4.344, 8.936, 19.436], [6.361, 4.076, 24.302], [6.15, 1.478, 18.691], [7.615, 7.404, 16.37], [10.09, 6.039, 19.672], [0.942, 4.575, 19.501], [7.19, 2.59, 23.382], [7.928, 6.654, 12.986], [6.358, 8.766, 17.651], [1.18, 4.519, 14.787], [4.186, 3.926, 18.028], [10.359, 8.254, 19.477], [2.963, 1.247, 13.835], [0.461, 8.724, 14.11], [7.282, 1.397, 14.494], [10.109, 2.426, 11.64], [5.636, 0.547, 16.159], [9.143, 7.803, 15.356], [10.248, 3.179, 16.24], [4.438, 7.24, 14.511], [1.645, 2.805, 20.209], [8.437, 1.728, 16.921], [3.237, 2.494, 15.965], [8.002, 5.215, 16.984]]}, "notes_on_the_results": {"known_limit": "Where our DFT code holds a lanthanide's 4f shell in the core, it uses pslibrary's PAW files with an added f projector. That projector was set by agreement with VASP, so a repeat in VASP isn't wholly independent. "}, "run_times": ["melt and quench of 2 cells with the learned potential PET-MAD, 64 runs (161 atoms): 1,930 to 5,712 s each on 4 vCPUs (AMD EPYC, Intel Xeon).", "r²SCAN relaxation in our DFT code, 128 runs (161 atoms): 146 to 1,354 s each on 16 vCPUs (AMD EPYC, Intel Xeon).", "HSE06 single point in our DFT code, 4 runs (161 atoms): 535 to 1,103 s each on 16 vCPUs (AMD EPYC, Intel Xeon)."]}